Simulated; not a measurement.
{"formula": "Cu(C4H5O5)2·2H2O", "space_group": "P2_1", "property": "a calculation that gave no result", "of": {"calculation": "magnetocrystalline anisotropy", "settings": {"functional": "r2SCAN", "self-consistent": false}}, "method": {"name": "magnetocrystalline anisotropy, for the crystal as relaxed in r²SCAN+rVV10", "program": "dft"}, "notes": ["The remaining notes are on the crystal's structure and ground state.", "r²SCAN binds monovalent Cu in oxides too weakly against divalent Cu and the metal, by about 0.1 eV for each Cu atom in our test against measurement. So it makes Cu₂O unstable against CuO and Cu, though the real one is stable.", "Without a U, the gap in r²SCAN+rVV10 of a compound with moments on an open d shell can be several times too narrow.", "r²SCAN+rVV10 can choose the wrong magnetic order, or give one to a crystal that really has none."], "caution": "The crystal's structure or ground state is in some doubt; see the notes after the results.", "structure": {"cell": {"a": 7.529, "b": 10.064, "c": 7.907, "beta": 93.15}, "sites": [["Cu", "2a", 0.2267, 0.0008, 0.2409], ["H", "2a", -0.0078, 0.1595, 0.6437], ["H", "2a", 0.0591, 0.5469, 0.1938], ["H", "2a", 0.059, 0.7408, -0.0113], ["H", "2a", 0.0934, 0.402, 0.8745], ["H", "2a", 0.0763, 0.8695, 0.5654], ["H", "2a", 0.1403, 0.6028, 0.6469], ["H", "2a", 0.2085, 0.4888, 0.5316], ["H", "2a", 0.3101, 0.4993, 0.0237], ["H", "2a", 0.3844, 0.3973, 0.897], ["H", "2a", 0.3864, 0.2685, 0.1713], ["H", "2a", 0.4359, 0.1432, 0.777], ["H", "2a", 0.4415, 0.4412, 0.3882], ["H", "2a", 0.4444, 0.5917, 0.661], ["H", "2a", 0.492, 0.3204, 0.5451], ["C", "2a", 0.0054, 0.1413, 0.7797], ["C", "2a", 0.0863, 0.7516, 0.1257], ["C", "2a", 0.1825, 0.2554, 0.3428], ["C", "2a", 0.1974, 0.1292, 0.8402], ["C", "2a", 0.2879, 0.7451, 0.1549], ["C", "2a", 0.3187, 0.8428, 0.6467], ["C", "2a", 0.3777, 0.2455, 0.3061], ["C", "2a", 0.4938, 0.3406, 0.4098], ["O", "2a", 0.0282, 0.8794, 0.1795], ["O", "2a", 0.0894, 0.1505, 0.3174], ["O", "2a", 0.1206, 0.3631, 0.3904], ["O", "2a", 0.2009, 0.8747, 0.5224], ["O", "2a", 0.2446, 0.1037, 0.9868], ["O", "2a", 0.2469, 0.5611, 0.6072], ["O", "2a", 0.2821, 0.4164, 0.9626], ["O", "2a", 0.2791, 0.8196, 0.7907], ["O", "2a", 0.3112, 0.1506, 0.7224], ["O", "2a", 0.364, 0.6353, 0.148], ["O", "2a", 0.3717, 0.853, 0.1854], ["O", "2a", 0.4237, 0.1092, 0.3356]], "relaxed_in": "r²SCAN+rVV10", "starting_structure": "a measured one from the Crystallography Open Database"}, "ground_state": {"method": "r²SCAN+rVV10", "program": "dft", "energy_above_hull_meV_per_atom": 110, "magnetic_order": "ferromagnetic", "kind_of_order_is_decided_in_this_method": false}, "notes_on_the_results": {"notes": ["The anisotropy is not settled, since second variation couldn't be solved, and self-consistent runs alone aren't made for an order of so low a symmetry. The finest k-mesh has 20 points, with a smearing of 0.05 eV.", "The remaining notes are on the crystal's structure and ground state.", "Its volume ends 6% smaller than in the measured structure from which it began. The calculation leaves out thermal and zero-point expansion.", "The magnetic order is undecided, since the lowest states are too close to rank with confidence. The spins lie 7.1 Å or more apart and hardly couple, so they would be paramagnetic at all but the lowest temperatures."]}, "run_times": {"this_calculation": ["r²SCAN single point with force-theorem magnetic anisotropy, stopped by an error (70 atoms, 20 k-points, spin-polarised): 2.9 min on 16 vCPUs (AMD EPYC).", "r²SCAN single point (70 atoms, 20 k-points, spin-polarised): 85 s on 16 vCPUs (AMD EPYC).", "pymatgen, Ewald sums of magnetic dipoles: 1 s on 4 vCPUs (Intel Xeon).", "Together these used 69 vCPU-minutes."]}}